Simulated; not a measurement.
{"formula": "Nb4CuC2S", "space_group": "P-6m2", "property": "orbital make-up of the electronic states", "method": {"name": "r²SCAN, with Löwdin's projections of the states", "program": "our DFT code", "known_error": "In our tests on 61 crystals, our DFT code and VASP agreed within 0.05 eV on a centre and 1 point on a share nine times in ten, but another choice of orbitals often changes a share by 10 to 60% of itself, and typically moves a centre by 0.1 eV, or by 0.3 for an early metal's d and 0.7 for a metal's p."}, "notes": ["Our DFT code projects the states on free atoms' orbitals, made orthogonal by Löwdin's method, and our own script averages over energy, so counts and shares are approximate.", "A shell's centre is the mean energy of the middle 80% of its filled states, over all its element's atoms, and its marks are the means around their 10% and 90% points. Its count includes its share of the bonds, so a formally empty shell has one too.", "Energies are from the Fermi level, and states are counted down to −12 eV, or −17 for Nb 4d, C 2p and S 3p. A shell may have gaps between its marks, so its centre is a mean and needn't be a level. Weight in a distant band can pull a mark far out, and the centre too.", "Densities of states are of both spins, and are converged to about 5%, except beside narrow peaks and in dips. Those at the Fermi level are averaged over about 0.1 eV, so beside a steep edge they take in its tail.", "The rest of the states lies in shells that aren't named, such as most elements' outer s, or in no orbital, as between the atoms. Most metals' empty p shells aren't projected on, so their neighbours' counts and shares take in part of that weight."], "structure": {"cell": {"a": 3.237, "c": 12.152}, "sites": [["Nb", "2g", 0, 0, 0.3549], ["Nb", "2h", "1/3", "2/3", 0.1646], ["Cu", "1a", 0, 0, 0], ["C", "2i", "2/3", "1/3", 0.2545], ["S", "1d", "1/3", "2/3", 0.5]], "relaxed_in": "r²SCAN", "starting_structure": "a calculated one from the Open Quantum Materials Database"}, "values": {"filled_shells": {"Nb 4d": {"electrons_per_atom": 4.1, "centre_eV": -3.52, "lower_mark_eV": -8.5, "upper_mark_eV": -0.6}, "Cu 3d": {"electrons_per_atom": 9.6, "centre_eV": -2.97, "lower_mark_eV": -3.6, "upper_mark_eV": -2.0}, "C 2p": {"electrons_per_atom": 3.2, "centre_eV": -4.78, "lower_mark_eV": -6.1, "upper_mark_eV": -3.2}, "S 3p": {"electrons_per_atom": 4.5, "centre_eV": -5.99, "lower_mark_eV": -7.8, "upper_mark_eV": -3.5}}, "states_at_the_fermi_level_per_eV_per_atom": 0.27, "mean_states_per_eV_per_atom_in_ranges_from_the_fermi_level": {"−1.5 to 0 eV": 0.44, "−0.3 to 0 eV": 0.31, "0 to 0.3 eV": 0.33, "0 to 1.5 eV": 0.52}, "shares_at_the_fermi_level_percent": {"Nb 4d": 80, "C 2p": 5, "Cu 3d": 4, "S 3p": 4, "the rest": 8}, "states_at_the_fermi_level_per_eV_per_atom_of_its_element": {"Nb 4d": 0.42, "Cu 3d": 0.094, "C 2p": 0.049, "S 3p": 0.079}}, "ground_state": {"method": "r²SCAN", "program": "our DFT code", "energy_above_hull_meV_per_atom": 94, "magnetic_order": "none"}, "notes_on_the_results": {"notes": ["Within 1.5 eV of the Fermi level the density of states, per eV and atom and averaged over about 0.1 eV, is highest (0.79) at −0.55 eV. It stays above half of that from −1.08 to −0.33 eV. Within 1.5 eV of the Fermi level it is lowest (0.21) at −1.35 eV."]}, "run_times": {"this_property": ["Our DFT code, r²SCAN single point with density of states (8 atoms, 507 k-points, 3,174-point k-mesh for the density of states): 90 s on 4 vCPUs (Intel Xeon)."]}}